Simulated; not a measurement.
{"material": "amorphous Ga₀.₇La₀.₃O₁.₅ on monolayer WS₂", "family": "amorphous insulators on monolayer channels", "design": {"channel": "WS2", "host": "Ga", "guest": "La", "share": 0.3, "nitrogen": 0}, "what": "one cell of amorphous Ga₀.₇La₀.₃O₁.₅", "formula": "Ga31La13O66", "method": "Quenched from the melt with the learned potential PET-MAD, which also gave the vibrations, and relaxed with its cell in r²SCAN (our DFT code). The gap with vibrations is from one snapshot, so its difference from the gap at rest is noisy. A gap is at Γ. It passes over one filled level for every 20 anions, and up to as many empty ones that are spread over fewer than ten atoms. The optical permittivity is from r²SCAN in VASP.", "check_against_measurements": {"summary": "This method failed its check, against 20 barriers for holes by photoemission on MoS₂ and WS₂ of one or more layers. A change of insulator was 1.31 eV off (root mean square), where 0.5 was allowed and predicting no change gives 1.28. The values were 1.0 eV off, and the worst, one each of TiO₂ and ZnO, 2.5 eV. Three changes of channel on silica were 0.95 eV off, against 0.57. Six conduction edges by internal photoemission were from 0.4 eV too low to 1.4 eV too high. These figures are from before hydrogen was tethered to the anions in the melt. The channel's gap, which the barrier for electrons subtracts, is unchecked, as are the density, the permittivity and the bonds.", "properties": {}}, "caveats": ["By our own rule, a cell is partly crystallised if its cations' strongest Bragg peak is over half a perfect crystal's. Glassy ones have 0.15 to 0.4 of it, and some lie between.", "The hybrid's gaps of these glasses can miss those of real films by about 2 eV either way. Silica's is 9.9 eV against a measured 8.9 (Afanas'ev and Stesmans, 2000)."], "quench_ps": 13.8, "partly_crystallised": false, "density_g_cm3": 5.408, "optical_permittivity_zz": 3.597, "gap_ev": {"r2scan": 3.362, "hse06": 4.438, "dielectric_dependent_pbe0": 5.441, "dielectric_dependent_pbe0_with_vibrations": 5.312}, "cations": {"Ga": {"anions_around": 4.355, "median_bond_angstrom": 1.876}, "La": {"anions_around": 7.077, "median_bond_angstrom": 2.531}}, "largest_force_left_ev_angstrom": 0.038, "structure_from_learned_potential": {"lattice_angstrom": [[11.55, 0.0, 0.0], [0.0, 11.55, 0.0], [0.0, 0.0, 11.55]], "sites_fractional": [["O", 0.9759, 0.8042, 0.1795], ["O", 0.4094, 0.8847, 0.4825], ["O", 0.3635, 0.0313, 0.6849], ["La", 0.2864, 0.0954, 0.1209], ["O", 0.8437, 0.6181, 0.5269], ["Ga", 0.5753, 0.0735, 0.0407], ["O", 0.9399, 0.8234, 0.6567], ["O", 0.7198, 0.7543, 0.6969], ["O", 0.8915, 0.3818, 0.7036], ["La", 0.8599, 0.1754, 0.2042], ["O", 0.1359, 0.2417, 0.9268], ["Ga", 0.5088, 0.086, 0.6249], ["O", 0.4691, 0.3124, 0.1358], ["O", 0.9343, 0.0201, 0.3164], ["Ga", 0.4626, 0.2253, 0.8615], ["O", 0.5625, 0.1081, 0.4772], ["Ga", 0.066, 0.3887, 0.32], ["Ga", 0.5321, 0.6598, 0.4671], ["Ga", 0.7721, 0.7591, 0.5364], ["Ga", 0.2542, 0.2119, 0.4223], ["Ga", 0.1858, 0.3173, 0.7951], ["O", 0.5564, 0.3524, 0.8993], ["O", 0.4319, 0.1167, 0.9722], ["Ga", 0.2572, 0.9072, 0.4261], ["O", 0.2894, 0.6258, 0.9296], ["O", 0.7932, 0.0115, 0.7678], ["O", 0.544, 0.9249, 0.0932], ["O", 0.1204, 0.963, 0.7141], ["O", 0.668, 0.1323, 0.9258], ["O", 0.3622, 0.3255, 0.4652], ["O", 0.7555, 0.3527, 0.172], ["Ga", 0.4086, 0.8756, 0.6445], ["O", 0.1549, 0.2231, 0.67], ["O", 0.1022, 0.8746, 0.4797], ["O", 0.3734, 0.6089, 0.4564], ["O", 0.556, 0.58, 0.6036], ["Ga", 0.6942, 0.5832, 0.9702], ["Ga", 0.9064, 0.6687, 0.1238], ["Ga", 0.4175, 0.3418, 0.3024], ["O", 0.0338, 0.6271, 0.0296], ["La", 0.9992, 0.3997, 0.0048], ["O", 0.8888, 0.5816, 0.2492], ["O", 0.343, 0.3313, 0.8195], ["O", 0.5654, 0.5875, 0.0766], ["O", 0.228, 0.7567, 0.3397], ["Ga", 0.3108, 0.8135, 0.2053], ["O", 0.5749, 0.6031, 0.8651], ["Ga", 0.0392, 0.1251, 0.9545], ["La", 0.0803, 0.8524, 0.9919], ["O", 0.8045, 0.4873, 0.9086], ["O", 0.6262, 0.7886, 0.4722], ["O", 0.6348, 0.1266, 0.1827], ["O", 0.658, 0.341, 0.5847], ["Ga", 0.9705, 0.9621, 0.4632], ["Ga", 0.5807, 0.6735, 0.7261], ["O", 0.3213, 0.9608, 0.2767], ["La", 0.4493, 0.7769, 0.9589], ["Ga", 0.6156, 0.2863, 0.1848], ["Ga", 0.1054, 0.8061, 0.6533], ["O", 0.7177, 0.8499, 0.2286], ["O", 0.307, 0.5422, 0.689], ["O", 0.8008, 0.2411, 0.4016], ["Ga", 0.8654, 0.8857, 0.2631], ["La", 0.9312, 0.5766, 0.7082], ["O", 0.6089, 0.5816, 0.3519], ["La", 0.5501, 0.9321, 0.332], ["O", 0.5761, 0.3233, 0.3419], ["O", 0.5686, 0.9466, 0.6653], ["O", 0.8171, 0.9747, 0.0601], ["Ga", 0.2029, 0.592, 0.8001], ["Ga", 0.523, 0.6092, 0.2251], ["O", 0.8959, 0.2002, 0.9701], ["O", 0.1075, 0.2643, 0.4109], ["Ga", 0.2893, 0.5997, 0.3105], ["O", 0.4631, 0.7566, 0.2483], ["O", 0.003, 0.3234, 0.1896], ["O", 0.9412, 0.0638, 0.5796], ["Ga", 0.6518, 0.2393, 0.4623], ["Ga", 0.2117, 0.0738, 0.6471], ["La", 0.4104, 0.4497, 0.0022], ["Ga", 0.6804, 0.8988, 0.7647], ["Ga", 0.2689, 0.6422, 0.5725], ["Ga", 0.9483, 0.9742, 0.7156], ["O", 0.6397, 0.8536, 0.9105], ["O", 0.9614, 0.4409, 0.4319], ["O", 0.2873, 0.6584, 0.1524], ["La", 0.4539, 0.4005, 0.6271], ["Ga", 0.1878, 0.588, 0.056], ["O", 0.3112, 0.2208, 0.2735], ["O", 0.0993, 0.7161, 0.7996], ["Ga", 0.7036, 0.8586, 0.0648], ["O", 0.0987, 0.0428, 0.0751], ["O", 0.9766, 0.9987, 0.8785], ["O", 0.1987, 0.4336, 0.0496], ["O", 0.2357, 0.0678, 0.4867], ["Ga", 0.8122, 0.0593, 0.9255], ["La", 0.959, 0.2698, 0.5516], ["O", 0.8682, 0.837, 0.4259], ["O", 0.2762, 0.8736, 0.0538], ["O", 0.7805, 0.708, 0.0327], ["La", 0.7727, 0.4608, 0.3624], ["O", 0.5274, 0.2112, 0.7172], ["O", 0.1517, 0.5226, 0.3154], ["La", 0.0178, 0.6666, 0.395], ["La", 0.7242, 0.3113, 0.7997], ["O", 0.2666, 0.7917, 0.6274], ["O", 0.1066, 0.4603, 0.8083], ["O", 0.4026, 0.4966, 0.2514], ["O", 0.4572, 0.7722, 0.7574], ["O", 0.1058, 0.6389, 0.5769]]}, "structure_after_r2scan": {"lattice_angstrom": [[11.468, -0.16, -0.015], [-0.16, 11.634, -0.06], [-0.015, -0.06, 11.563]], "sites_fractional": [["O", 0.9772, 0.8079, 0.1752], ["O", 0.4111, 0.8873, 0.4866], ["O", 0.3601, 0.0328, 0.6845], ["La", 0.2983, 0.0894, 0.1269], ["O", 0.8451, 0.6208, 0.5267], ["Ga", 0.5763, 0.0694, 0.0347], ["O", 0.9356, 0.8228, 0.6513], ["O", 0.7184, 0.7592, 0.6994], ["O", 0.8887, 0.3745, 0.7042], ["La", 0.8539, 0.1729, 0.2026], ["O", 0.1304, 0.2488, 0.923], ["Ga", 0.5063, 0.0891, 0.6261], ["O", 0.4594, 0.3072, 0.1365], ["O", 0.9407, 0.0239, 0.3144], ["Ga", 0.4564, 0.2262, 0.8625], ["O", 0.5601, 0.1074, 0.4781], ["Ga", 0.0641, 0.3887, 0.3237], ["Ga", 0.5407, 0.6595, 0.4699], ["Ga", 0.7841, 0.7646, 0.5434], ["Ga", 0.2491, 0.212, 0.4254], ["Ga", 0.1826, 0.3193, 0.7915], ["O", 0.5537, 0.3507, 0.9077], ["O", 0.432, 0.1132, 0.969], ["Ga", 0.2614, 0.9063, 0.4259], ["O", 0.2876, 0.6263, 0.9284], ["O", 0.7956, 0.0146, 0.7645], ["O", 0.5433, 0.9238, 0.0923], ["O", 0.1192, 0.9596, 0.7131], ["O", 0.6711, 0.1311, 0.9226], ["O", 0.3617, 0.3254, 0.467], ["O", 0.7515, 0.3517, 0.1675], ["Ga", 0.409, 0.8774, 0.6486], ["O", 0.1547, 0.2212, 0.6674], ["O", 0.1062, 0.8726, 0.4795], ["O", 0.377, 0.6152, 0.456], ["O", 0.5566, 0.5805, 0.6061], ["Ga", 0.6921, 0.5829, 0.9698], ["Ga", 0.9068, 0.6712, 0.1212], ["Ga", 0.4135, 0.3414, 0.3034], ["O", 0.0341, 0.6302, 0.0278], ["La", 0.9966, 0.3972, 0.0073], ["O", 0.8918, 0.5809, 0.2439], ["O", 0.3412, 0.3331, 0.8202], ["O", 0.5639, 0.5858, 0.0778], ["O", 0.2288, 0.7547, 0.3381], ["Ga", 0.3151, 0.809, 0.2068], ["O", 0.5731, 0.6033, 0.8649], ["Ga", 0.0443, 0.1244, 0.9551], ["La", 0.0853, 0.8516, 0.9866], ["O", 0.8008, 0.4874, 0.908], ["O", 0.6344, 0.7904, 0.4763], ["O", 0.6296, 0.1274, 0.1785], ["O", 0.6517, 0.3434, 0.5825], ["Ga", 0.9792, 0.9638, 0.4591], ["Ga", 0.5797, 0.6765, 0.7283], ["O", 0.3301, 0.9565, 0.2792], ["La", 0.4519, 0.7725, 0.9621], ["Ga", 0.6091, 0.2847, 0.1801], ["Ga", 0.1042, 0.8031, 0.6507], ["O", 0.7195, 0.8535, 0.2289], ["O", 0.3051, 0.5436, 0.6868], ["O", 0.7951, 0.2391, 0.3998], ["Ga", 0.87, 0.8872, 0.2625], ["La", 0.9307, 0.5679, 0.7024], ["O", 0.6139, 0.5827, 0.3523], ["La", 0.5548, 0.9298, 0.3383], ["O", 0.5735, 0.3221, 0.3383], ["O", 0.5665, 0.9533, 0.6699], ["O", 0.8152, 0.9822, 0.0623], ["Ga", 0.2013, 0.5932, 0.7978], ["Ga", 0.5251, 0.6096, 0.2273], ["O", 0.9007, 0.1974, 0.9755], ["O", 0.1036, 0.2661, 0.4141], ["Ga", 0.2914, 0.5984, 0.3114], ["O", 0.468, 0.7553, 0.2505], ["O", 0.9969, 0.3242, 0.1933], ["O", 0.9464, 0.0612, 0.5778], ["Ga", 0.6451, 0.2418, 0.4605], ["Ga", 0.2089, 0.0732, 0.6457], ["La", 0.4059, 0.4485, 0.0074], ["Ga", 0.6791, 0.9021, 0.7645], ["Ga", 0.2713, 0.6437, 0.5716], ["Ga", 0.9489, 0.9728, 0.7142], ["O", 0.6435, 0.8578, 0.9114], ["O", 0.9582, 0.4409, 0.4351], ["O", 0.2934, 0.6532, 0.1528], ["La", 0.452, 0.402, 0.6294], ["Ga", 0.1868, 0.591, 0.0549], ["O", 0.3029, 0.221, 0.276], ["O", 0.0964, 0.7144, 0.7965], ["Ga", 0.7047, 0.8615, 0.0664], ["O", 0.1129, 0.0421, 0.0672], ["O", 0.9769, 0.997, 0.8793], ["O", 0.1942, 0.4374, 0.0517], ["O", 0.2317, 0.0672, 0.4851], ["Ga", 0.8151, 0.0592, 0.924], ["La", 0.9521, 0.2649, 0.5492], ["O", 0.8746, 0.8378, 0.4219], ["O", 0.2786, 0.8656, 0.0563], ["O", 0.7785, 0.7098, 0.0337], ["La", 0.7731, 0.4587, 0.3547], ["O", 0.5239, 0.2147, 0.7194], ["O", 0.1515, 0.5222, 0.3196], ["La", 0.0187, 0.6673, 0.3934], ["La", 0.7195, 0.3107, 0.8043], ["O", 0.2673, 0.7907, 0.6315], ["O", 0.1047, 0.46, 0.8047], ["O", 0.4036, 0.4949, 0.2541], ["O", 0.4582, 0.7743, 0.7601], ["O", 0.1061, 0.6391, 0.5742]]}, "run_times": ["r²SCAN and HSE06 on the channel in our DFT code, 2 runs (3 to 12 atoms): 22 to 28 s each on 16 vCPUs (AMD EPYC, Intel Xeon).", "melt, quench and vibrations of the glass with PET-MAD, 6 runs (110 atoms): 2,266 to 2,457 s each on 4 vCPUs (AMD EPYC).", "r²SCAN relaxation of the glass in our DFT code, 6 runs (110 atoms): 172 to 294 s each on 16 vCPUs (AMD EPYC, Intel Xeon).", "levels of the glass in our DFT code, once with HSE06 and twice with dielectric-dependent PBE0, 6 runs (110 atoms): 344 to 837 s each on 16 vCPUs (AMD EPYC, Intel Xeon).", "melt and quench of the film with PET-MAD, 16 runs (137 atoms): 1,818 to 2,913 s each on 4 vCPUs (AMD EPYC).", "relaxation of the sheet on the film with PET-MAD and D3, 16 runs (173 atoms): 175 to 677 s each on 4 vCPUs (AMD EPYC, Intel Xeon).", "r²SCAN+rVV10 relaxation of the stack in our DFT code, 16 runs (173 atoms): 71 to 348 s each on 16 vCPUs (AMD EPYC, Intel Xeon)."]}